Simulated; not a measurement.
{"formula": "Ca8PtZn2", "space_group": "C2/m", "property": "plasma frequency and Fermi velocity", "method": {"name": "r²SCAN", "program": "The DFT code and BoltzTraP2 26.3.1", "known_error": "In our tests on 28 metals, its plasma frequencies missed the measured ones by 13% in the median and were mostly too high, most of all in the magnets Fe and FeSn, at 1.7 and 2.6 times the measured."}, "notes": ["BoltzTraP2 interpolated the bands from 4016 irreducible k-points. The sums over the Fermi surface are at 300 K, without spin–orbit coupling. The plasma frequency is Drude's, unscreened. All electrons are taken to have one mean free path λ, which isn't calculated. Correlations that make electrons heavier are left out."], "values": {"plasma_frequency_eV": 2.67, "rms_fermi_velocity_1e5_m_per_s": 2.85, "resistivity_times_mean_free_path_1e-16_ohm_m2": 21.8, "lowest_plasma_frequency_eV": 2.52, "highest_plasma_frequency_eV": 2.83, "resistivity_times_mean_free_path_along_best_axis_1e-16_ohm_m2": 18.9, "resistivity_times_mean_free_path_along_worst_axis_1e-16_ohm_m2": 25.0}, "structure": {"cell": {"a": 18.74, "b": 5.299, "c": 7.088, "beta": 106.62}, "sites": [["Ca", "4i", 0.0904, 0, 0.4205], ["Ca", "4i", 0.1563, 0, 0.9643], ["Ca", "4i", 0.2891, 0, 0.687], ["Ca", "4i", 0.4692, 0, 0.1988], ["Pt", "2a", 0, 0, 0], ["Zn", "4i", 0.3132, 0, 0.2752]], "relaxed_in": "r²SCAN", "starting_structure": "a calculated one from the Alexandria database"}, "ground_state": {"method": "r²SCAN", "program": "dft", "energy_above_hull_meV_per_atom": 55, "magnetic_order": "none"}, "notes_on_the_results": {"notes": ["The plasma frequency is 2.83 eV along b, 2.65 at 15° from the normal to the bc plane and 2.52 at 15° from c, with a root mean square of 2.67. On their own k-mesh, these sums have 1.03 states per eV and atom at the Fermi level.", "The resistivity times λ is 18.9 × 10⁻¹⁶ Ω m² along b, 22.2 at 2° from the normal to the bc plane and 25.0 at 2° from c, with a harmonic mean of 21.8."]}, "run_times": {"this_property": ["r²SCAN single point with band energies, 11 runs (11 atoms, 144 k-points): from 12 s (bands at 70 k-points) to 62 s (bands at 1,338 k-points) on 16 vCPUs (AMD EPYC), summing to 6.3 min.", "BoltzTraP2, band interpolation and Boltzmann transport, 4 runs (11 atoms, 8 bands): from 2 s (70 irreducible k-points) to 9 s (1,403 irreducible k-points) on 4 vCPUs (Intel Xeon), summing to 16 s.", "BoltzTraP2, band interpolation and Boltzmann transport (11 atoms, 8 bands, 4,016 irreducible k-points): 72 s on 32 vCPUs (AMD EPYC).", "Together these used 2.3 vCPU-hours."]}}